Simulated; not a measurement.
{"material": "β-Al₀.₂₅Ga₁.₇₅O₃/β-Al₀.₇₅Ga₁.₂₅O₃ on β-Al₀.₂₅Ga₁.₇₅O₃(010)", "family": "junctions of β-Ga₂O₃'s alloys", "design": {"substrate": "beta-Al0.25Ga1.75O3", "face": "010", "first": "beta-Al0.25Ga1.75O3", "second": "beta-Al0.75Ga1.25O3"}, "junction": "β-Al₀.₂₅Ga₁.₇₅O₃/β-Al₀.₇₅Ga₁.₂₅O₃ on β-Al₀.₂₅Ga₁.₇₅O₃(010)", "structure": "β-gallia", "substrate": "β-Al₀.₂₅Ga₁.₇₅O₃", "face": "(010)", "method": {"program": "dft", "version": "0.2.0 for most permittivities and relaxations of superlattices", "settings": "PAW at 520 eV. Each layer is relaxed in r²SCAN as a strained bulk crystal. Its band edges are those of a dielectric-dependent hybrid, which is PBE0 with its share of exact exchange set once to the inverse of the layer's electronic permittivity in r²SCAN. r²SCAN adds the shifts from a finer k-mesh and from spin–orbit coupling. The potentials at the atoms of an r²SCAN superlattice line up the two layers, whose middles are held while the interfaces relax, and the barriers are the mean of its two interfaces'."}, "check_against_measurements": {"summary": "The barrier for electrons was compared with 10 measured junctions of β-(Al,Ga)₂O₃ on β-Ga₂O₃ (Bhuiyan et al., 2020, 2021 and 2023; Wakabayashi et al., 2018), each a valence offset from photoemission plus measured gaps, with up to 52% Al, which was rounded to eighths. Its mean error was 0.07 eV in a value and 0.12 eV in a change between two junctions, but nine of the ten come from one laboratory and are uncertain by 0.15 to 0.2 eV, and four are on (100), which isn't offered here since its calculated value depends by up to 0.2 eV on where the alloy's cell is cut. The barrier for holes, on which the type of alignment rests, failed its check, and the face's effect, alloys with In or more Al, other substrates and the gaps are unchecked.", "properties": {"barrier for electrons": {"bar": "met", "least_change_taken_as_resolved": "0.2 eV"}}, "failed": {"barrier for holes": "an error in a change of 0.133 eV, against a bar of 0.06 and 0.125 for predicting no change"}}, "warnings": "An alloy is one small ordered cell, the interfaces are undoped, and the atoms don't vibrate. Whether a layer could be grown, or would relax its strain, separate or take another structure, is untested.", "definitions": "The barrier for electrons is the second layer's conduction edge less the first's, and that for holes is the first's valence edge less the second's. Of the four methods, the last is the result, and the only one that the check against measurements speaks of. The substrate only sets the lattice in the plane. Strain is positive under tension, against a lattice that in an alloy is interpolated linearly between calculated ones.", "barriers_from_the_first_layer_into_the_second_eV": {"r²SCAN": {"electrons": 0.491, "holes": -0.133}, "HSE06": {"electrons": 0.469, "holes": -0.107}, "dielectric-dependent hybrid": {"electrons": 0.535, "holes": 0.003}, "that hybrid with spin–orbit coupling": {"electrons": 0.535, "holes": 0.004}}, "calculated_alignment": "between straddling and staggered, as one barrier is under 0.1 eV", "layers": [{"material": "β-Al₀.₂₅Ga₁.₇₅O₃", "is_an_ordered_model_of_an_alloy": true, "strains_along_the_cell_vectors_in_the_plane_percent": [0.0, 0.0], "principal_strains_in_the_plane_percent": [0.0, 0.0], "strain_along_the_growth_percent": -0.18, "mean_bonds_A": {"Al–O": 1.942, "Ga–O": 1.993, "Ga–O in tetrahedra": 1.843}, "electronic_permittivity_r2scan": 3.66, "share_of_exact_exchange": 0.273, "orbitals_of_the_edges_r2scan": {"valence": {"O 2p": 0.985, "Ga 4p": 0.005, "Ga 3d": 0.006}, "conduction": {"O 2s": 0.314, "O 2p": 0.026, "Al 3s": 0.039, "Ga 4s": 0.607, "Ga 4p": 0.013}}, "gap_eV": {"r²SCAN": 3.211, "HSE06": 4.351, "dielectric-dependent hybrid": 5.309, "that hybrid with spin–orbit coupling": 5.31}, "structure_before_relaxing_A": {"symbols": ["O", "O", "O", "O", "O", "O", "O", "O", "O", "O", "O", "O", "Al", "Ga", "Ga", "Ga", "Ga", "Ga", "Ga", "Ga"], "cell": [[5.785, 0.0, 0.0], [-2.9179, 11.843862, 0.0], [0.0, 0.0, 3.023]], "positions": [[0.154896, 1.954237, 0.0], [2.752158, 2.048988, 0.0], [0.039466, 5.874555, 0.0], [2.827633, 5.969306, 0.0], [0.114941, 9.794874, 0.0], [2.712203, 9.889625, 0.0], [4.286583, 0.047375, 1.5115], [1.573892, 3.872943, 1.5115], [4.171153, 3.967694, 1.5115], [-1.304054, 7.876168, 1.5115], [1.293208, 7.970919, 1.5115], [-1.419484, 11.796486, 1.5115], [2.976424, 4.026913, 0.0], [-0.109324, 7.816949, 0.0], [1.349626, 1.895018, 1.5115], [1.517474, 9.948844, 1.5115], [4.336464, 1.065948, 0.0], [-1.469364, 10.777914, 0.0], [-0.010414, 4.855983, 1.5115], [2.877514, 6.987878, 1.5115]]}, "structure_after_relaxing_A": {"symbols": ["O", "O", "O", "O", "O", "O", "O", "O", "O", "O", "O", "O", "Al", "Ga", "Ga", "Ga", "Ga", "Ga", "Ga", "Ga"], "cell": [[5.785, 0.0, 0.0], [-2.9179, 11.843862, 0.0], [0.0, 0.0, 3.017484]], "positions": [[0.157082, 1.990999, 0.0], [2.77587, 2.116999, 0.0], [0.026928, 5.853687, 0.0], [2.831387, 5.894978, 0.0], [0.114387, 9.785463, 0.0], [2.722528, 9.902598, 0.0], [4.29579, 0.057468, 1.508742], [1.608932, 3.893944, 1.508742], [4.114843, 3.992403, 1.508742], [-1.323788, 7.848258, 1.508742], [1.297678, 7.954128, 1.508742], [-1.413045, 11.827394, 1.508742], [2.962351, 4.040322, 0.0], [-0.109235, 7.778723, 0.0], [1.374997, 1.91109, 1.508742], [1.513877, 9.958215, 1.508742], [4.33982, 1.100389, 0.0], [-1.459147, 10.781283, 0.0], [-0.02691, 4.808947, 1.508742], [2.86665, 6.941329, 1.508742]]}}, {"material": "β-Al₀.₇₅Ga₁.₂₅O₃", "is_an_ordered_model_of_an_alloy": true, "strains_along_the_cell_vectors_in_the_plane_percent": [0.82, 0.93], "principal_strains_in_the_plane_percent": [0.81, 0.96], "strain_along_the_growth_percent": -1.03, "mean_bonds_A": {"Al–O": 1.939, "Ga–O": 1.992, "Ga–O in tetrahedra": 1.847}, "electronic_permittivity_r2scan": 3.46, "share_of_exact_exchange": 0.289, "orbitals_of_the_edges_r2scan": {"valence": {"O 2p": 0.985, "Ga 4p": 0.005}, "conduction": {"O 2s": 0.304, "O 2p": 0.053, "Al 3s": 0.129, "Ga 4s": 0.495, "Ga 4p": 0.016}}, "gap_eV": {"r²SCAN": 3.568, "HSE06": 4.713, "dielectric-dependent hybrid": 5.847, "that hybrid with spin–orbit coupling": 5.848}, "structure_before_relaxing_A": {"symbols": ["O", "O", "O", "O", "O", "O", "O", "O", "O", "O", "O", "O", "Al", "Al", "Al", "Ga", "Ga", "Ga", "Ga", "Ga"], "cell": [[5.785, 0.0, 0.0], [-2.9179, 11.843862, 0.0], [0.0, 0.0, 2.975213]], "positions": [[0.154896, 1.954237, 0.0], [2.752158, 2.048988, 0.0], [0.039466, 5.874555, 0.0], [2.827633, 5.969306, 0.0], [0.114941, 9.794874, 0.0], [2.712203, 9.889625, 0.0], [4.286583, 0.047375, 1.487607], [1.573892, 3.872943, 1.487607], [4.171153, 3.967694, 1.487607], [-1.304054, 7.876168, 1.487607], [1.293208, 7.970919, 1.487607], [-1.419484, 11.796486, 1.487607], [2.976424, 4.026913, 0.0], [-0.109324, 7.816949, 0.0], [1.349626, 1.895018, 1.487607], [1.517474, 9.948844, 1.487607], [4.336464, 1.065948, 0.0], [-1.469364, 10.777914, 0.0], [-0.010414, 4.855983, 1.487607], [2.877514, 6.987878, 1.487607]]}, "structure_after_relaxing_A": {"symbols": ["O", "O", "O", "O", "O", "O", "O", "O", "O", "O", "O", "O", "Al", "Al", "Al", "Ga", "Ga", "Ga", "Ga", "Ga"], "cell": [[5.785, 0.0, 0.0], [-2.9179, 11.843862, 0.0], [0.0, 0.0, 2.96015]], "positions": [[0.214861, 1.959592, -0.0], [2.740147, 2.099738, -0.0], [0.02911, 5.90892, -0.0], [2.821825, 5.890413, -0.0], [0.083096, 9.738866, -0.0], [2.730902, 9.892472, -0.0], [4.289339, 0.056645, 1.480075], [1.583098, 3.847667, 1.480075], [4.12092, 3.977496, 1.480075], [-1.268194, 7.814347, 1.480075], [1.261799, 7.938604, 1.480075], [-1.408638, 11.886371, 1.480075], [2.942292, 4.033036, -0.0], [-0.099669, 7.778063, -0.0], [1.387064, 1.915685, 1.480075], [1.494576, 9.956505, 1.480075], [4.355614, 1.136865, -0.0], [-1.458576, 10.804021, -0.0], [-0.027605, 4.828384, 1.480075], [2.879034, 6.974926, 1.480075]]}}], "superlattice": {"thicknesses_A": {"β-Al₀.₂₅Ga₁.₇₅O₃": 10.6, "β-Al₀.₇₅Ga₁.₂₅O₃": 10.4}, "atoms_held": [2, 5, 9, 12, 16, 19, 22, 25, 29, 32, 36, 39, 44, 47, 50, 53, 58, 61, 64, 67, 71, 74, 78, 81, 85, 88, 93, 96, 100, 103, 107, 110, 113, 116, 121, 124, 127, 130, 135, 138], "structure_before_relaxing_A": {"symbols": ["O", "O", "O", "O", "O", "O", "O", "O", "O", "O", "O", "O", "O", "O", "O", "O", "O", "O", "O", "O", "O", "O", "O", "O", "O", "O", "O", "O", "O", "O", "O", "O", "O", "O", "O", "O", "O", "O", "O", "O", "O", "O", "Al", "Al", "Al", "Al", "Ga", "Ga", "Ga", "Ga", "Ga", "Ga", "Ga", "Ga", "Ga", "Ga", "Ga", "Ga", "Ga", "Ga", "Ga", "Ga", "Ga", "Ga", "Ga", "Ga", "Ga", "Ga", "Ga", "Ga", "O", "O", "O", "O", "O", "O", "O", "O", "O", "O", "O", "O", "O", "O", "O", "O", "O", "O", "O", "O", "O", "O", "O", "O", "O", "O", "O", "O", "O", "O", "O", "O", "O", "O", "O", "O", "O", "O", "O", "O", "O", "O", "Al", "Al", "Al", "Al", "Al", "Al", "Al", "Al", "Al", "Al", "Al", "Ga", "Ga", "Ga", "Ga", "Ga", "Ga", "Ga", "Ga", "Ga", "Ga", "Ga", "Ga", "Ga", "Ga", "Ga", "Ga", "Ga"], "cell": [[5.785, 0.0, 0.0], [-2.9179, 11.843862, 0.0], [0.0, 0.0, 20.921719]], "positions": [[0.157082, 1.990999, 0.0], [0.157082, 1.990999, 3.017484], [0.157082, 1.990999, 6.034968], [0.157082, 1.990999, 9.052452], [2.77587, 2.116999, 3.017484], [2.77587, 2.116999, 6.034968], [2.77587, 2.116999, 9.052452], [0.026928, 5.853687, 0.0], [0.026928, 5.853687, 3.017484], [0.026928, 5.853687, 6.034968], [0.026928, 5.853687, 9.052452], [2.831387, 5.894978, 3.017484], [2.831387, 5.894978, 6.034968], [2.831387, 5.894978, 9.052452], [0.114387, 9.785463, 0.0], [0.114387, 9.785463, 3.017484], [0.114387, 9.785463, 6.034968], [0.114387, 9.785463, 9.052452], [2.722528, 9.902598, 3.017484], [2.722528, 9.902598, 6.034968], [2.722528, 9.902598, 9.052452], [4.29579, 0.057468, 1.508742], [4.29579, 0.057468, 4.526226], [4.29579, 0.057468, 7.54371], [1.608932, 3.893944, 1.508742], [1.608932, 3.893944, 4.526226], [1.608932, 3.893944, 7.54371], [1.608932, 3.893944, 10.561194], [4.114843, 3.992403, 1.508742], [4.114843, 3.992403, 4.526226], [4.114843, 3.992403, 7.54371], [-1.323788, 7.848258, 1.508742], [-1.323788, 7.848258, 4.526226], [-1.323788, 7.848258, 7.54371], [-1.323788, 7.848258, 10.561194], [1.297678, 7.954128, 1.508742], [1.297678, 7.954128, 4.526226], [1.297678, 7.954128, 7.54371], [-1.413045, 11.827394, 1.508742], [-1.413045, 11.827394, 4.526226], [-1.413045, 11.827394, 7.54371], [-1.413045, 11.827394, 10.561194], [2.962351, 4.040322, 0.0], [2.962351, 4.040322, 3.017484], [2.962351, 4.040322, 6.034968], [2.962351, 4.040322, 9.052452], [-0.109235, 7.778723, 3.017484], [-0.109235, 7.778723, 6.034968], [-0.109235, 7.778723, 9.052452], [1.374997, 1.91109, 1.508742], [1.374997, 1.91109, 4.526226], [1.374997, 1.91109, 7.54371], [1.513877, 9.958215, 1.508742], [1.513877, 9.958215, 4.526226], [1.513877, 9.958215, 7.54371], [1.513877, 9.958215, 10.561194], [4.33982, 1.100389, 0.0], [4.33982, 1.100389, 3.017484], [4.33982, 1.100389, 6.034968], [4.33982, 1.100389, 9.052452], [-1.459147, 10.781283, 3.017484], [-1.459147, 10.781283, 6.034968], [-1.459147, 10.781283, 9.052452], [-0.02691, 4.808947, 1.508742], [-0.02691, 4.808947, 4.526226], [-0.02691, 4.808947, 7.54371], [2.86665, 6.941329, 1.508742], [2.86665, 6.941329, 4.526226], [2.86665, 6.941329, 7.54371], [2.86665, 6.941329, 10.561194], [0.214861, 1.959592, 12.041269], [0.214861, 1.959592, 15.001419], [0.214861, 1.959592, 17.961569], [2.740147, 2.099738, 12.041269], [2.740147, 2.099738, 15.001419], [2.740147, 2.099738, 17.961569], [2.740147, 2.099738, 0.0], [0.02911, 5.90892, 12.041269], [0.02911, 5.90892, 15.001419], [0.02911, 5.90892, 17.961569], [2.821825, 5.890413, 12.041269], [2.821825, 5.890413, 15.001419], [2.821825, 5.890413, 17.961569], [2.821825, 5.890413, 0.0], [0.083096, 9.738866, 12.041269], [0.083096, 9.738866, 15.001419], [0.083096, 9.738866, 17.961569], [2.730902, 9.892472, 12.041269], [2.730902, 9.892472, 15.001419], [2.730902, 9.892472, 17.961569], [2.730902, 9.892472, 0.0], [4.289339, 0.056645, 10.561194], [4.289339, 0.056645, 13.521344], [4.289339, 0.056645, 16.481494], [4.289339, 0.056645, 19.441644], [1.583098, 3.847667, 13.521344], [1.583098, 3.847667, 16.481494], [1.583098, 3.847667, 19.441644], [4.12092, 3.977496, 10.561194], [4.12092, 3.977496, 13.521344], [4.12092, 3.977496, 16.481494], [4.12092, 3.977496, 19.441644], [-1.268194, 7.814347, 13.521344], [-1.268194, 7.814347, 16.481494], [-1.268194, 7.814347, 19.441644], [1.261799, 7.938604, 10.561194], [1.261799, 7.938604, 13.521344], [1.261799, 7.938604, 16.481494], [1.261799, 7.938604, 19.441644], [1.509262, 0.042509, 13.521344], [1.509262, 0.042509, 16.481494], [1.509262, 0.042509, 19.441644], [2.942292, 4.033036, 12.041269], [2.942292, 4.033036, 15.001419], [2.942292, 4.033036, 17.961569], [-0.099669, 7.778063, 12.041269], [-0.099669, 7.778063, 15.001419], [-0.099669, 7.778063, 17.961569], [-0.099669, 7.778063, 0.0], [1.387064, 1.915685, 10.561194], [1.387064, 1.915685, 13.521344], [1.387064, 1.915685, 16.481494], [1.387064, 1.915685, 19.441644], [1.494576, 9.956505, 13.521344], [1.494576, 9.956505, 16.481494], [1.494576, 9.956505, 19.441644], [4.355614, 1.136865, 12.041269], [4.355614, 1.136865, 15.001419], [4.355614, 1.136865, 17.961569], [-1.458576, 10.804021, 12.041269], [-1.458576, 10.804021, 15.001419], [-1.458576, 10.804021, 17.961569], [-1.458576, 10.804021, 0.0], [-0.027605, 4.828384, 10.561194], [-0.027605, 4.828384, 13.521344], [-0.027605, 4.828384, 16.481494], [-0.027605, 4.828384, 19.441644], [2.879034, 6.974926, 13.521344], [2.879034, 6.974926, 16.481494], [2.879034, 6.974926, 19.441644]]}, "structure_after_relaxing_A": {"symbols": ["O", "O", "O", "O", "O", "O", "O", "O", "O", "O", "O", "O", "O", "O", "O", "O", "O", "O", "O", "O", "O", "O", "O", "O", "O", "O", "O", "O", "O", "O", "O", "O", "O", "O", "O", "O", "O", "O", "O", "O", "O", "O", "Al", "Al", "Al", "Al", "Ga", "Ga", "Ga", "Ga", "Ga", "Ga", "Ga", "Ga", "Ga", "Ga", "Ga", "Ga", "Ga", "Ga", "Ga", "Ga", "Ga", "Ga", "Ga", "Ga", "Ga", "Ga", "Ga", "Ga", "O", "O", "O", "O", "O", "O", "O", "O", "O", "O", "O", "O", "O", "O", "O", "O", "O", "O", "O", "O", "O", "O", "O", "O", "O", "O", "O", "O", "O", "O", "O", "O", "O", "O", "O", "O", "O", "O", "O", "O", "O", "O", "Al", "Al", "Al", "Al", "Al", "Al", "Al", "Al", "Al", "Al", "Al", "Ga", "Ga", "Ga", "Ga", "Ga", "Ga", "Ga", "Ga", "Ga", "Ga", "Ga", "Ga", "Ga", "Ga", "Ga", "Ga", "Ga"], "cell": [[5.785, 0.0, 0.0], [-2.9179, 11.843862, 0.0], [0.0, 0.0, 20.921719]], "positions": [[0.186586, 1.970907, -0.041496], [0.15639, 1.990735, 3.014403], [0.157082, 1.990999, 6.034968], [0.188901, 1.973288, 9.105615], [2.774129, 2.120573, 3.014379], [2.77587, 2.116999, 6.034968], [2.760154, 2.109917, 9.093799], [0.031352, 5.907891, 0.021358], [0.028614, 5.859426, 3.024191], [0.026928, 5.853687, 6.034968], [0.027255, 5.85461, 9.041432], [2.838098, 5.903919, 3.012273], [2.831387, 5.894978, 6.034968], [2.82775, 5.896592, 9.050784], [0.088838, 9.737073, 0.011746], [0.111456, 9.780197, 3.015828], [0.114387, 9.785463, 6.034968], [0.108739, 9.789314, 9.050075], [2.721996, 9.88955, 3.016863], [2.722528, 9.902598, 6.034968], [2.730575, 9.900184, 9.048739], [4.294995, 0.060148, 1.511844], [4.29579, 0.057468, 4.526226], [4.303429, 0.066824, 7.548477], [1.603948, 3.895579, 1.510126], [1.608932, 3.893944, 4.526226], [1.606124, 3.888879, 7.546566], [1.586115, 3.847319, 10.55071], [4.121699, 3.988761, 1.510778], [4.114843, 3.992403, 4.526226], [4.113432, 3.980988, 7.545795], [-1.291329, 7.828612, 1.454906], [-1.323788, 7.848258, 4.526226], [-1.324818, 7.847724, 7.547337], [-1.296203, 7.828307, 10.602781], [1.282924, 7.948, 1.465143], [1.297678, 7.954128, 4.526226], [1.296027, 7.958437, 7.548025], [-1.411799, 11.827448, 1.52052], [-1.413045, 11.827394, 4.526226], [-1.412083, 11.833247, 7.536399], [-1.408425, 11.884825, 10.538688], [2.955109, 4.039014, 0.014167], [2.962661, 4.043093, 3.016791], [2.962351, 4.040322, 6.034968], [2.95279, 4.035938, 9.050406], [-0.116479, 7.779185, 3.003274], [-0.109235, 7.778723, 6.034968], [-0.11716, 7.780583, 9.06438], [1.367758, 1.912029, 1.497684], [1.374997, 1.91109, 4.526226], [1.367748, 1.911347, 7.557114], [1.505485, 9.955711, 1.512671], [1.513877, 9.958215, 4.526226], [1.514618, 9.961232, 7.54398], [1.506716, 9.95872, 10.545143], [4.347406, 1.117674, 0.010793], [4.336751, 1.104239, 3.019894], [4.33982, 1.100389, 6.034968], [4.348403, 1.118361, 9.054308], [-1.463694, 10.778911, 3.021993], [-1.459147, 10.781283, 6.034968], [-1.459461, 10.803467, 9.053413], [-0.026998, 4.829878, 1.508086], [-0.02691, 4.808947, 4.526226], [-0.031244, 4.807329, 7.539609], [2.874622, 6.958664, 1.505594], [2.86665, 6.941329, 4.526226], [2.863252, 6.944097, 7.542334], [2.87192, 6.957704, 10.551825], [0.219574, 1.953676, 12.037785], [0.214861, 1.959592, 15.001419], [0.21706, 1.952293, 17.958396], [2.743768, 2.097219, 12.034746], [2.740147, 2.099738, 15.001419], [2.742644, 2.100227, 17.962132], [2.759024, 2.110318, -0.02839], [0.030505, 5.906139, 12.027568], [0.02911, 5.90892, 15.001419], [0.031717, 5.908299, 17.965213], [2.815453, 5.884453, 12.037993], [2.821825, 5.890413, 15.001419], [2.820223, 5.894875, 17.964979], [2.824427, 5.891452, 0.013422], [0.085275, 9.742872, 12.037485], [0.083096, 9.738866, 15.001419], [0.082209, 9.736319, 17.965652], [2.730593, 9.909421, 12.03462], [2.730902, 9.892472, 15.001419], [2.729763, 9.895642, 17.967083], [2.721881, 9.903556, 0.015229], [4.290096, 0.054818, 10.546514], [4.288614, 0.060729, 13.517383], [4.289339, 0.056645, 16.481494], [4.283152, 0.04881, 19.445395], [1.582426, 3.844913, 13.516803], [1.583098, 3.847667, 16.481494], [1.584636, 3.851629, 19.444488], [4.112954, 3.990405, 10.54727], [4.120731, 3.979707, 13.516389], [4.12092, 3.977496, 16.481494], [4.121086, 3.994594, 19.447596], [-1.266988, 7.808698, 13.525109], [-1.268194, 7.814347, 16.481494], [-1.263201, 7.809961, 19.444054], [1.279913, 7.94892, 10.592008], [1.263439, 7.939017, 13.522051], [1.261799, 7.938604, 16.481494], [1.265385, 7.935469, 19.4462], [1.512868, 0.041719, 13.517312], [1.509262, 0.042509, 16.481494], [1.511043, 0.038494, 19.456301], [2.941654, 4.030783, 12.032389], [2.942292, 4.033036, 15.001419], [2.943493, 4.037724, 17.966552], [-0.094072, 7.780505, 12.052517], [-0.099669, 7.778063, 15.001419], [-0.098597, 7.776631, 17.959706], [-0.092151, 7.777705, -0.002728], [1.39291, 1.916726, 10.562125], [1.387907, 1.914371, 13.522261], [1.387064, 1.915685, 16.481494], [1.39313, 1.918173, 19.431788], [1.495506, 9.960363, 13.515987], [1.494576, 9.956505, 16.481494], [1.493904, 9.952808, 19.450763], [4.359742, 1.131675, 12.030183], [4.355614, 1.136865, 15.001419], [4.356886, 1.132356, 17.966271], [-1.453006, 10.809596, 12.029612], [-1.458576, 10.804021, 15.001419], [-1.457785, 10.806676, 17.967511], [-1.456811, 10.786915, 0.010958], [-0.027013, 4.814212, 10.549588], [-0.026776, 4.831357, 13.515478], [-0.027605, 4.828384, 16.481494], [-0.022389, 4.83382, 19.4529], [2.879579, 6.971407, 13.517448], [2.879034, 6.974926, 16.481494], [2.883679, 6.971462, 19.451126]]}}, "run_times": ["r²SCAN relaxation of a strained layer in the DFT code, 2 runs (20 atoms): 31 to 49 s each on 16 vCPUs (AMD EPYC).", "r²SCAN bands and permittivity of a strained layer in the DFT code, 2 runs (20 atoms): 107 to 200 s each on 16 vCPUs (AMD EPYC, Intel Xeon).", "r²SCAN, HSE06, dielectric-dependent hybrid and spin–orbit levels of a strained layer in the DFT code, 2 runs (20 atoms): 101 to 144 s each on 16 vCPUs (AMD EPYC, Intel Xeon).", "r²SCAN relaxation of the superlattice (140 atoms): 108 s on 16 vCPUs (Intel Xeon)."]}